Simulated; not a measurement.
{"formula": "Ba2AgO", "space_group": "P2_1/c", "property": "plasma frequency and Fermi velocity", "method": {"name": "r²SCAN+rVV10", "program": "The DFT code and BoltzTraP2 26.3.1", "known_error": "In our tests on 28 metals, its plasma frequencies missed the measured ones by 13% in the median and were mostly too high, most of all in the magnets Fe and FeSn, at 1.7 and 2.6 times the measured."}, "notes": ["BoltzTraP2 interpolated the bands from 896 irreducible k-points. The sums over the Fermi surface are at 300 K, without spin–orbit coupling. The plasma frequency is Drude's, unscreened. All electrons are taken to have one mean free path λ, which isn't calculated. Correlations that make electrons heavier are left out."], "structure": {"cell": {"a": 9.592, "b": 7.039, "c": 7.18, "beta": 100.49}, "sites": [["Ba", "4e", 0.0464, 0.2483, 0.0165], ["Ba", "4e", 0.3389, 0.5794, 0.3274], ["Ag", "4e", 0.3744, 0.0733, 0.3814], ["O", "4e", 0.0815, 0.534, 0.2657]], "relaxed_in": "r²SCAN+rVV10", "starting_structure": "a calculated one from the Alexandria database"}, "values": {"plasma_frequency_eV": 2.18, "rms_fermi_velocity_1e5_m_per_s": 3.15, "resistivity_times_mean_free_path_1e-16_ohm_m2": 35.7, "lowest_plasma_frequency_eV": 0.86, "highest_plasma_frequency_eV": 3.12, "resistivity_times_mean_free_path_along_best_axis_1e-16_ohm_m2": 17.6, "resistivity_times_mean_free_path_along_worst_axis_1e-16_ohm_m2": 186}, "ground_state": {"method": "r²SCAN+rVV10", "program": "dft", "energy_above_hull_meV_per_atom": 86, "magnetic_order": "none"}, "notes_on_the_results": {"notes": ["The plasma frequency is 3.12 eV along b, 1.96 at 3° from c and 0.86 at 3° from the normal to the bc plane, with a root mean square of 2.18. On their own k-mesh, these sums have 0.55 states per eV and atom at the Fermi level.", "The resistivity times λ is 17.6 × 10⁻¹⁶ Ω m² along b, 46.0 along c and 186 normal to the bc plane, with a harmonic mean of 35.7."]}, "run_times": {"this_property": ["r²SCAN+rVV10 single point with band energies, 7 runs (16 atoms, 96 k-points): from 27 s (bands at 53 k-points) to 97 s (bands at 896 k-points) on 16 vCPUs (Intel Xeon), summing to 7.0 min.", "BoltzTraP2, band interpolation and Boltzmann transport, 4 runs (16 atoms, 6 bands): from 2 s (53 irreducible k-points) to 4 s (896 irreducible k-points) on 4 vCPUs (AMD EPYC), summing to 11 s.", "Together these used 1.9 vCPU-hours."]}}